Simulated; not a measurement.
{"formula": "Ba4In3Sn", "space_group": "Pmm2", "property": "Bader charges", "method": {"name": "r²SCAN, with Bader's analysis of the density", "program": "our DFT code", "known_error": "In our tests on over 100 crystals, our DFT code's and VASP's mean charges of an element differed by 0.01 e in the median, and by about 0.3 e at most, in perchlorates, where our DFT code's match a calculation with all the electrons."}, "notes": ["Sites are numbered by element in the order of the structure's list, and are given only where an element's atoms differ by 0.05 e or more.", "A Bader charge is not an oxidation state: in a salt it's usually smaller, and in an alloy it also counts how the atoms share the space.", "Our own script averages the atoms' charges, and gives any maximum of the density on a bond between two like atoms of a non-metal or metalloid to those atoms.", "The values leave out spin–orbit coupling."], "caution": "Some of these results are doubtful; see the notes after them.", "structure": {"cell": {"a": 4.844, "b": 5.203, "c": 13.117}, "sites": [["Ba", "1a", 0, 0, 0], ["Ba", "1b", 0, 0.5, 0.4993], ["Ba", "1c", 0.5, 0, 0.2747], ["Ba", "1d", 0.5, 0.5, 0.7829], ["In", "1a", 0, 0, 0.706], ["In", "1b", 0, 0.5, 0.207], ["In", "1c", 0.5, 0, 0.5734], ["Sn", "1d", 0.5, 0.5, 0.069]], "relaxed_in": "r²SCAN", "starting_structure": "a calculated one from the Alexandria database"}, "values": {"mean_charges_e": null}, "ground_state": {"method": "r²SCAN", "program": "our DFT code", "energy_above_hull_meV_per_atom": 49, "magnetic_order": "ferromagnetic", "kind_of_order_is_decided_in_this_method": false}, "notes_on_the_results": {"notes": ["A run for this analysis departs from the ground state's: a moment differs by 0.71 μB. So one of the two isn't converged, or they are in different states. For that reason its figures, which follow, don't count as the crystal's values.", "Bader charges, in e, as each element's mean: Ba +1.17, In −1.09 and Sn −1.42.", "Where an element's atoms differ, their charges by site are: In1 −1.17, In2 −0.96 and In3 −1.14.", "The atoms' regions have mean volumes, in Å³, of: Ba 34.6, In 47.4 and Sn 50.0.", "The remaining notes are on the crystal's structure and ground state.", "The magnetic order is undecided, since no order with opposed spins was tried. DFT often gives a metal weak moments that the real one lacks, so this one's may not be real."]}, "run_times": {"this_property": ["Our DFT code, r²SCAN single point with Bader charges, 2 runs (8 atoms, 288 k-points, spin-polarised): 2.2 to 2.5 min each on 16 vCPUs (AMD EPYC)."]}}